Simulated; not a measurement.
{"formula": "Zr2ON2", "space_group": "P1", "property": "surface energy and band edges", "of": {"face": "(1 0 -1)", "terminations": ["O, with ZrO at 0.14 Å beneath it as cut", "ZrO2N, with Zr2ON2 at 0.26 Å beneath it as cut"]}, "method": {"name": "r²SCAN on a slab", "program": "dft"}, "notes": ["The cut breaks 9.6 Zr–N (2.11 to 2.24 Å) and 6.9 Zr–O (2.16 to 2.23 Å) bonds per nm², for the two new faces together.", "The slab's two sides differ, so its energy and stress are their means, and any pair of numbers is in the order of the terminations.", "The slab is bare and stoichiometric. A learned potential (PET-OMat) chose its cut.", "The remaining notes are on the crystal's structure and ground state.", "The gap in r²SCAN is typically 20 to 30% too narrow, by our tests."], "caution": "Some of these results are doubtful; see the notes after them.", "structure": {"cell": {"a": 8.772, "b": 8.777, "c": 8.796, "alpha": 109.43, "beta": 109.42, "gamma": 109.43}, "sites": [["Zr", "1a", 0, 0, 0], ["Zr", "1a", 0.0034, 0.5009, 0.4927], ["Zr", "1a", 0.0417, 0.7843, 0.3204], ["Zr", "1a", 0.2204, 0.7494, 0.0427], ["Zr", "1a", 0.2468, 0.0384, 0.7793], ["Zr", "1a", 0.255, 0.5306, 0.274], ["Zr", "1a", 0.2833, 0.3145, 0.5337], ["Zr", "1a", 0.4686, 0.2919, 0.2493], ["Zr", "1a", 0.5011, 0.0689, 0.5691], ["Zr", "1a", 0.5083, 0.5642, 0.0707], ["Zr", "1a", 0.5472, 0.7828, 0.8189], ["Zr", "1a", 0.7258, 0.2554, 0.0321], ["Zr", "1a", 0.7561, 0.5425, 0.7958], ["Zr", "1a", 0.7682, 0.0334, 0.2855], ["Zr", "1a", 0.7939, 0.8163, 0.5347], ["Zr", "1a", 0.9738, 0.2852, 0.7532], ["O", "1a", 0.2691, 0.9977, 0.0209], ["O", "1a", 0.2881, 0.5862, 0.5601], ["O", "1a", 0.4779, 0.9811, 0.7651], ["O", "1a", 0.4828, 0.814, 0.0487], ["O", "1a", 0.5336, 0.2929, 0.51], ["O", "1a", 0.7093, 0.0237, 0.5082], ["O", "1a", 0.7205, 0.2746, 0.3046], ["O", "1a", 0.9924, 0.5461, 0.7497], ["N", "1a", 0.0186, 0.7618, 0.5628], ["N", "1a", 0.0258, 0.2645, 0.5219], ["N", "1a", 0.0286, 0.0806, 0.7959], ["N", "1a", 0.2144, 0.2612, 0.255], ["N", "1a", 0.222, 0.4937, 0.0114], ["N", "1a", 0.2513, 0.0718, 0.5507], ["N", "1a", 0.3071, 0.8094, 0.3191], ["N", "1a", 0.4964, 0.303, 0.0142], ["N", "1a", 0.5145, 0.5245, 0.8152], ["N", "1a", 0.528, 0.5654, 0.3303], ["N", "1a", 0.7394, 0.7598, 0.7379], ["N", "1a", 0.7636, 0.3014, 0.8239], ["N", "1a", 0.7889, 0.7995, 0.2727], ["N", "1a", 0.7944, 0.0447, 0.0563], ["N", "1a", 0.9824, 0.4986, 0.2432], ["N", "1a", 0.984, 0.7709, 0.0531]], "relaxed_in": "r²SCAN", "starting_structure": "a calculated one from the Materials Project", "slab": {"atoms": 120, "thickness_A": 21.5, "surface_cell": {"a": 8.78, "b": 8.8, "gamma": 70.5}}}, "values": {"mean_surface_energy_J_per_m2": null, "ionisation_energy_eV": null, "electron_affinity_eV": null}, "ground_state": {"method": "r²SCAN", "program": "dft", "energy_above_hull_meV_per_atom": 0, "magnetic_order": "none"}, "notes_on_the_results": {"notes": ["As cut, the slab has an electric field inside, from a polar cut or from charge that passes between its sides, and it wasn't relaxed. Another termination of this face needn't have one. Such a field tilts a slab's levels, and makes its energy depend on its thickness. So its figures are unreliable, and none is given as a value."], "on_the_method": {"known_error": "None applies, since it gives no value."}}, "run_times": {"this_property": ["The learned potential PET-OMat, first guess at the structure, which DFT may not use (40 atoms): 12 s on 4 vCPUs (AMD EPYC).", "The learned potential PET-OMat, screening and relaxations of candidate slabs, 7 runs: from 86 s (at most 128 atoms, 1 face) to 6.5 min (at most 128 atoms, 12 faces) on 16 vCPUs, summing to 19 min.", "r²SCAN single point, 27 runs: from 10 s (40 atoms, 36 k-points) to 13 min (120 atoms, 49 k-points, cell with vacuum) on 16 vCPUs, summing to 97 min.", "r²SCAN single point with band energies, 2 runs (40 atoms, bands at 1 k-point): 14 s (18 k-points) and 23 s (3×3×3 k-mesh) on 16 vCPUs (Intel Xeon).", "HSE06 single point with band energies (40 atoms, 3×3×3 k-mesh, bands at 2 k-points): 69 s on 32 vCPUs (AMD EPYC).", "Together these used 32 vCPU-hours.", "These runs were for 10 cuts of its faces together."]}}